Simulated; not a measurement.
{"formula": "BaAsF", "space_group": "C2/m", "property": "electric field gradients and quadrupole couplings", "method": {"name": "r²SCAN+rVV10", "program": "dft", "known_error": "In our tests on 74 crystals, 83 quadrupole couplings of various elements lay typically 10% from the measured ones, and within 25% four times in five, though small ones can be far off."}, "notes": ["The gradients are for atoms at rest. Vzz is the tensor's principal value of largest size. A coupling is the size of eQVzz/h, for the isotope's tabulated quadrupole moment Q (Stone, IAEA, INDC(NDS)-0833, 2021)."], "caution": "Some of these results are doubtful; see the notes after them.", "values": {"sites": {"Ba": {"Vzz_1e21_V_per_m2": -4.71, "asymmetry": 0.16, "isotope": "137Ba", "quadrupole_coupling_size_MHz": 26.9, "highest_NQR_line_MHz": 13.5}, "As": {"Vzz_1e21_V_per_m2": -26.1, "asymmetry": 0.18, "Vzz_axis": "at 79° to its shortest bond (to As)", "isotope": "75As", "quadrupole_coupling_size_MHz": 196, "highest_NQR_line_MHz": 98.6}, "F": {"Vzz_1e21_V_per_m2": -1.33, "asymmetry": 0.03}}}, "structure": {"cell": {"a": 7.677, "b": 4.525, "c": 8.737, "beta": 106.43}, "sites": [["Ba", "4i", 0.0987, 0, 0.2883], ["As", "4i", 0.3507, 0, 0.0273], ["F", "4i", 0.2, 0, 0.5995]], "relaxed_in": "r²SCAN+rVV10", "starting_structure": "a calculated one from the Alexandria database"}, "ground_state": {"method": "r²SCAN+rVV10", "program": "dft", "energy_above_hull_meV_per_atom": 118, "magnetic_order": "none"}, "notes_on_the_results": {"notes": ["By Löwdin's projections, As's p orbital along the axis of Vzz holds 1.43 electrons, and the two across it 1.02 each on average. These counts move charge from anions to cations, so they compare only between sites with like neighbours, and to about 0.03 electron. In our tests such counts followed large changes of a gradient, but not always those of about 10%.", "At Ba and F, a coarser mesh of k-points may change the gradient by up to a quarter, or by 0.04 × 10²¹ V/m² where it is small.", "The remaining notes are on the crystal's structure and ground state.", "The crystal lies 118 meV per atom above another structure of this formula, one from Alexandria in space group Cmcm."]}, "run_times": {"this_property": ["r²SCAN+rVV10 single point with electric field gradients, 2 runs (6 atoms): 10 s (1,372 k-points) and 19 s (2,592 k-points) on 16 vCPUs (AMD EPYC).", "r²SCAN+rVV10 single point (6 atoms, 605 k-points): 10 s on 16 vCPUs (AMD EPYC).", "Together these used 10 vCPU-minutes."]}}